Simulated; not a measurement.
{"formula": "Pd5InAl2", "space_group": "I4/mmm", "property": "optical response and colour of a metal", "method": {"name": "r²SCAN", "program": "dft", "known_error": "In our tests on 21 metals, its reflectance near 633 nm missed the measured one by 4 percentage points in the median, but by 19 to 28 in copper, TiN and AuAl₂, and in an earlier test by 38 in VN."}, "notes": ["The spectrum is that of independent particles, without local fields or spin–orbit coupling. The free electrons' damping isn't calculated, but taken as 0.1 eV. The transitions between bands are smeared by 0.1 eV, and their lifetimes, which would smooth peaks and dips, are left out.", "A reflectance is a flat surface's at normal incidence, and the colour is that of its mirror reflection in daylight. They and ε are means over polarisations. The film is free-standing and has that mean ε, and the sunlight is AM1.5G. The sphere is far smaller than the wavelength, and a value for a range is a mean over photon energy.", "The lowest plasmon is taken as the first energy at which ε₁ rises through zero with an ε₂ under 2, or under 5 if that zero is sharp. The strongest peak of energy loss can lie far higher. Over 8 eV ε₁ often grazes zero, so the plasmon can be many eV wide, and another zero could have counted. Its energy hasn't been tested against measurement."], "structure": {"cell": {"a": 4.085, "c": 14.451}, "sites": [["Pd", "2a", 0, 0, 0], ["Pd", "8g", 0, 0.5, 0.1415], ["In", "2b", 0, 0, 0.5], ["Al", "4e", 0, 0, 0.2473]], "relaxed_in": "r²SCAN", "starting_structure": "a calculated one from the Open Quantum Materials Database"}, "values": {"unscreened_plasma_energy_of_free_electrons_eV": 6.12, "least_unscreened_plasma_energy_over_polarisations_eV": 5.75, "polarisation_of_plasmon_and_onset": "along c", "lowest_plasmon_eV": 14.89, "interband_onset_eV": null, "reflectance_percent": {"450 nm": 46, "550 nm": 59, "633 nm": 64, "650 nm": 65}, "permittivity_at_633_nm": {"ε1": -9.4, "ε2": 14}, "interband_ε2": {"0.5 eV": 51, "0.75 eV": 27, "1 eV": 27, "1.25 eV": 21, "1.5 eV": 17, "2 eV": 13, "3 eV": 8.8, "5 eV": 5.7}, "plasmonic_quality_−ε1/ε2_at_633_nm": 0.7, "colour_CIELAB": {"L*": 81, "a*": 0, "b*": 12, "C*": 12}, "sunlight_absorbed_by_an_opaque_piece_percent": 34, "daylight_through_a_10_nm_film_percent": 35, "width_of_hyperbolic_range_eV": 0.0, "absorption_of_a_small_sphere_in_water_um2_per_um3": {"400 to 700 nm": 25, "700 to 1350 nm": 5.0}, "mean_interband_ε2_from_800_to_2500_nm": 26}, "ground_state": {"method": "r²SCAN", "program": "dft", "energy_above_hull_meV_per_atom": 2, "magnetic_order": "none"}, "notes_on_the_results": {"notes": ["The free electrons' plasma energy is 6.12 eV (5.7 across c and 6.8 along c). The plasmon is given for light polarised along c, where the crystal conducts best. That polarisation's ε₁ first rises through zero at 3.85 eV, but with an ε₂ of 6.1 that is too damped to count as a plasmon. The lowest zero that is sharp, or has little loss, is the plasmon at 14.89 eV.", "For light polarised along c, the ε₂ of the transitions between bands is already over 1 at 0.3 eV, the lowest energy that is looked at, so no onset is given. A clear window, in which it stays under 1 just above the plasmon, is looked for only where the plasmon lies under 5 eV.", "At 633 nm, depending on the polarisation, it reflects 66% across c and 61% along c, a contrast of 5 points.", "The absorption of a small sphere of it in water has no strong, clear peak between 0.5 and 5 eV, but rises to 69 μm² per μm³ by 5 eV. The sphere's plasmon needs ε₁ near −3.5 and a small ε₂.", "From 5.37 eV to 7.30 eV, ε₁ is negative for one polarisation and positive for another, and that is the widest of several such stretches. But to count as hyperbolic it has to be larger in size than ε₂ in both, and no such range is 0.05 eV wide. Within that stretch it comes nearest at 6.12 eV, where ε is 1.0 + 5.1i across c and −0.88 + 5.4i along c."]}, "run_times": {"this_property": ["r²SCAN single point with independent-particle optics (8 atoms, 512 k-points, 63 empty bands): 12 min on 4 vCPUs (AMD EPYC)."]}}